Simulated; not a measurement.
{"formula": "K2ZnSn2Se6", "space_group": "P4/ncc", "property": "relaxed structure and ground state", "method": {"name": "r²SCAN", "program": "dft", "spin_orbit_shift_from": {"band gap": "r²SCAN+SOC", "formation energy": "r²SCAN+SOC"}, "in_general": "The crystal is relaxed with density functional theory in a plane-wave PAW code, using r²SCAN, a meta-GGA functional, with spin. DFT starts from a learned potential's guess (PET-MAD or PET-OMat) where that lies near the starting structure, and from the starting structure too where the guess goes far. A few collinear magnetic orders are tried wherever a moment survives, and the relaxation keeps the starting symmetry unless such an order lowers it. All this is at 0 K, for perfectly ordered crystals, without zero-point energy, spin–orbit coupling, a Hubbard U or long-range dispersion forces."}, "values": {"volume_Å3_per_atom": 30.78, "density_g_per_cm3": 4.19, "formation_energy_eV_per_atom": -0.867, "cohesive_energy_eV_per_atom": 3.13, "band_gap_eV": 1.94, "least_direct_gap_eV": 1.98, "formation_energy_with_spin_orbit_eV_per_atom": -0.865, "band_gap_with_spin_orbit_eV": 1.88, "magnetic_order": "none"}, "structure": {"origin_choice": 2, "cell": {"a": 8.292, "c": 19.7}, "sites": [["K", "4c", 0.25, 0.25, 0.027], ["K", "4c", 0.25, 0.25, 0.3238], ["Zn", "4b", 0.75, 0.25, 0], ["Sn", "8e", 0.75, 0.25, 0.1614], ["Se", "8f", 0.087, 0.913, 0.25], ["Se", "16g", 0.0731, 0.5962, 0.0807]], "relaxed_in": "r²SCAN", "starting_structure": "a measured one from the Crystallography Open Database", "before_relaxation": {"space_group": "P4/ncc", "origin_choice": 2, "cell": {"a": 8.151, "c": 19.57}, "sites": [["K", "4c", 0.25, 0.25, 0.0252], ["K", "4c", 0.25, 0.25, 0.3234], ["Zn", "4b", 0.75, 0.25, 0], ["Sn", "8e", 0.75, 0.25, 0.1617], ["Se", "8f", 0.0853, 0.9147, 0.25], ["Se", "16g", 0.0711, 0.5924, 0.0815]]}}, "measured": ["Measured at an unlisted temperature: a = 8.151 Å and c = 19.570 Å (Zhou et al., Dalton Transactions, 2016; COD 7038846). The relaxed volume is 4.2% larger. In the measured cell, the relaxed fractional coordinates put every atom within 0.04 Å of its measured place."], "notes_on_the_results": {"notes": ["Relaxed K₂ZnSn₂Se₆: space group P4/ncc, 44 atoms in the primitive cell, 30.78 Å³ per atom, 4.19 g/cm³", "Neighbours: K1 has 8 Se (4 at 3.39 and 4 at 3.65 Å). K2 has 8 Se (4 at 3.43 and 4 at 3.51 Å). Zn has 4 Se at 2.51 Å [ZnSe₄ tetrahedron, angles 101 to 114°]. Sn has 4 Se (2 at 2.51 and 2 at 2.59 Å) [SnSe₄ tetrahedron, angles 95 to 118°]. Se1 has 2 Sn at 2.59 Å (85° apart) and 2 K at 3.43 Å. Se2 has 1 Sn at 2.51 Å, 1 Zn at 2.51 Å (Sn–Se–Zn 79°) and 3 K (1 at 3.39, 1 at 3.51 and 1 at 3.65 Å). The shortest Zn–Sn distance is 3.18 Å and Sn–Sn 3.49 Å.", "Formation energy: −0.867 eV per atom, from bcc K (space group Im-3m), hcp Zn (space group P6_3/mmc), grey Sn (space group Fd-3m) and trigonal Se (space group P3_121).", "Magnetism: no moments survive from a start with parallel spins.", "Band gap (r²SCAN): 1.94 eV, indirect, from a point near k = (0.25, 0.25, 0) to Γ. At their nearest, the two edges' k-points lie 0.27 Å⁻¹ apart. The least direct gap is 1.98 eV, at Γ. Here k is in the reciprocal axes of the conventional cell.", "Band gap in r²SCAN, with spin–orbit coupling: 1.88 eV, against 1.94 eV without it. With it the gap is direct, or nearly so.", "In r²SCAN the coupling raises the formation energy by 0.002 eV per atom, to −0.865."]}, "run_times": {"this_calculation": ["The learned potential PET-MAD, first guess at the structure, which DFT may not use (44 atoms): 12 s on 4 vCPUs (Intel Xeon).", "r²SCAN single point, 2 runs (44 atoms): 32 s (32 k-points) and 38 s (8 k-points, spin-polarised) on 16 vCPUs (Intel Xeon).", "r²SCAN single point (44 atoms, 9 k-points): 22 s on 4 vCPUs (AMD EPYC).", "r²SCAN relaxation (44 atoms, 8 k-points, 5 steps): 51 s on 16 vCPUs (Intel Xeon).", "r²SCAN single point with band energies, 2 runs (44 atoms, 8 k-points): 46 s (bands at 47 k-points) and 66 s (bands at 34 k-points) on 16 vCPUs (AMD EPYC).", "r²SCAN+SOC single point with band energies, 2 runs (44 atoms, 9 k-points, bands at 12 k-points): 71 s each on 16 vCPUs (AMD EPYC).", "Together these used 1.7 vCPU-hours."]}}